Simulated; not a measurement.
{"formula": "Ti6AuGa", "space_group": "Pm-3", "property": "electric field gradients and quadrupole couplings", "method": {"name": "r²SCAN", "program": "dft", "known_error": "In our tests on 74 crystals, none a known magnet or with a U, 83 quadrupole couplings lay typically 10% from the measured ones, but small ones can be far off, and in four salts with nearly degenerate d orbitals Fe's Mössbauer splittings were mostly 1.6 to 3 times too large."}, "notes": ["The gradients are for atoms at rest. Vzz is the tensor's principal value of largest size. A coupling is the size of eQVzz/h, for the isotope's tabulated quadrupole moment Q (Stone, IAEA, INDC(NDS)-0833, 2021).", "Spin–orbit coupling is left out, which can move the gradients at and beside Au. In our tests it moved some heavy elements' by next to nothing, and Bi's in Bi₂Se₃ by over half."], "caution": "Some of these results are doubtful; see the notes after them.", "values": {"sites": {"Ti": {"Vzz_1e21_V_per_m2": 3.54, "asymmetry": 0.79, "Vzz_axis": "along ⟨100⟩ (towards a neighbouring Ti)", "isotope": "49Ti", "quadrupole_coupling_size_MHz": 21.2, "highest_NQR_line_MHz": 4.23}, "Au": {"Vzz_1e21_V_per_m2": null}, "Ga": {"Vzz_1e21_V_per_m2": -0.05, "asymmetry": 0.07, "isotope": "69Ga", "quadrupole_coupling_size_MHz": 0.207, "highest_NQR_line_MHz": 0.104}}}, "structure": {"cell": {"a": 5.074}, "sites": [["Ti", "6f", 0.2486, 0, 0.5], ["Au", "1a", 0, 0, 0], ["Ga", "1b", 0.5, 0.5, 0.5]], "relaxed_in": "r²SCAN", "starting_structure": "a calculated one from the Open Quantum Materials Database"}, "ground_state": {"method": "r²SCAN", "program": "dft", "energy_above_hull_meV_per_atom": 0, "magnetic_order": "antiferromagnetic", "kind_of_order_is_decided_in_this_method": false}, "notes_on_the_results": {"notes": ["In 10²¹ V/m², Vzz comes out as −0.32 (asymmetry 0.88) at Au. That isn't given as a value, since this run lacks the harder PAW data that we use for that element.", "At Ga, a coarser mesh of k-points may change the gradient by up to a quarter, or by 0.04 × 10²¹ V/m² where it is small.", "The gradients are those of the magnetic state, whose order, uneven filling of the orbitals or slight distortion can give a site a gradient or an asymmetry that the structure's symmetry forbids. Where it makes a site's atoms differ, the largest is given. Vzz runs from +3.04 to +3.54 at Ti. An NQR line leaves out the hyperfine field of that order, which would split it.", "Where the asymmetry is near 1, Vzz's sign and axis say little.", "The remaining notes are on the crystal's structure and ground state.", "The magnetic order is undecided, since the lowest states are too close to rank with confidence. DFT often gives a metal weak moments that the real one lacks, so this one's may not be real."]}, "run_times": {"this_property": ["r²SCAN single point with electric field gradients, 2 runs (16 atoms, spin-polarised): 38 s (350 k-points) and 95 s (800 k-points) on 16 vCPUs (AMD EPYC)."]}}